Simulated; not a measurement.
{"formula": "Rb2Np2PuTe6", "space_group": "C2/m", "property": "relaxed structure and formation energy", "method": {"name": "r²SCAN+rVV10", "program": "dft", "known_error": "On compounds of Pa to Cm in our tests, with or without rVV10, it missed over 50 measured formation enthalpies by 0.07 to 0.08 eV per atom and 147 volumes by 2.2% on average. Its competing phases and elements may have used any of our builds. Put on one zero, their energies agreed within 0.13 meV per atom in nine of ten, but about one magnetic run in fifty ended in another state."}, "notes": ["A learned potential took the relaxation's first steps, and DFT finished it. No distortion of lower symmetry was looked for, except any that an order of spins or orbitals brings, so the crystal may be unstable against one.", "The values with spin–orbit coupling rest on a further run, with no atom moved and the spins started along c. All the others leave it out. With Pa to Cm we haven't tested the coupling's effect on the formation energy against measurement, and it can differ much between functionals and between programs.", "The hull is built from a list of measured and predicted phases of these elements, in the same method. Most of those were relaxed by a learned potential and then loosely by DFT, which in a few left the potential's cell as it was.", "In our tests the cohesive energies of Th to Cm missed by up to 1 eV per atom.", "The density takes Pu's mass number as 244.", "The states at the Fermi level are averaged over about 0.1 eV.", "A label such as Te1 counts that element's sites, in the structure's order.", "The formation energy is relative to bcc Rb, α-Np, distorted δ-Pu (not its usual form, antiferromagnetic in r²SCAN+rVV10, unlike the real metal) and trigonal Te.", "Our list of phases has no other structure of this formula, so none was compared.", "A partly filled 5f shell has several states in r²SCAN, and a calculation can end in one that is up to 0.1 eV per atom above the lowest, with another gap and another ranking of the magnetic orders. In our tests, r²SCAN's volumes for metals with moments on uranium, plutonium or americium ran from 6% too small to 15% too large.", "The moments on neptunium and plutonium are the spins alone, without the orbital moment, which opposes the spin and is usually as large or larger. The real moments on neptunium and plutonium, and their order, may be quite different, and in many such metals they vanish. With five 5f electrons plutonium's real moment is about 1 μB at most, and with six it is zero, so a larger spin here doesn't mean a larger real moment.", "Neptunium and plutonium have no stable isotopes, so this crystal is radioactive.", "DFT can miss strong correlation in the 5f bands of neptunium and plutonium, so the real states at the Fermi level may be quite different.", "r²SCAN+rVV10 can give a metal moments that are too large, or that the real one lacks, and can choose the wrong order."], "caution": "Some of these results are doubtful; see the notes after them.", "structure": {"cell": {"a": 7.743, "b": 13.573, "c": 8.96, "beta": 106.93}, "sites": [["Rb", "4g", 0, 0.1654, 0], ["Np", "4h", 0, 0.3329, 0.5], ["Pu", "2c", 0, 0, 0.5], ["Te", "4i", 0.2687, 0, 0.2981], ["Te", "8j", 0.2358, 0.167, 0.7027]], "relaxed_in": "r²SCAN+rVV10", "before_relaxation": {"source": "a calculated one from the Alexandria database", "space_group": "C2/m", "cell": {"a": 7.793, "b": 13.522, "c": 9.079, "beta": 106.55}, "sites": [["Rb", "4g", 0, 0.1655, 0], ["Np", "4h", 0, 0.3332, 0.5], ["Pu", "2c", 0, 0, 0.5], ["Te", "4i", 0.273, 0, 0.3042], ["Te", "8j", 0.2337, 0.1678, 0.6959]]}}, "values": {"formation_energy_eV_per_atom": -1.327, "energy_above_hull_meV_per_atom": 53, "cohesive_energy_eV_per_atom": 4.07, "band_gap_eV": 0.0, "states_at_fermi_level_per_eV_per_atom": 0.37, "unenhanced_sommerfeld_coefficient_mJ_per_K2_per_mol_of_atoms": 0.88, "density_g_per_cm3": 6.1, "volume_Å3_per_atom": 40.95, "magnetic_order": "ferromagnetic", "kind_of_order_is_decided_in_this_method": false, "net_moment_μB_per_formula_unit": 12.0, "formation_energy_with_spin_orbit_eV_per_atom": -1.296, "band_gap_with_spin_orbit_eV": 0.0, "states_at_fermi_level_with_spin_orbit_per_eV_per_atom": 0.41, "dimensions_of_bonding": 3, "is_polar": false, "nearest_neighbours_Å": {"Np–Te": 3.11, "Pu–Te": 3.13, "Rb–Te": 3.64}, "neighbours": {"Rb": "6 Te at 3.64 Å [RbTe₆ octahedron, angles 76 to 104°]", "Np": "6 Te (2 at 3.11, 2 at 3.12 and 2 at 3.13 Å) [NpTe₆ octahedron]", "Pu": "6 Te (2 at 3.13 and 4 at 3.14 Å) [PuTe₆ octahedron]", "Te1": "2 Np at 3.12 Å, 1 Pu at 3.13 Å and 2 Rb at 3.64 Å", "Te2": "2 Np at 3.11 and 3.13 Å, 1 Pu at 3.14 Å and 2 Rb at 3.64 Å"}, "lowest_mixture_of_other_formulas": [{"formula": "RbNpTe2", "space_group": "R-3m", "share_of_atoms": 0.727, "formation_energy_eV_per_atom": -1.432, "structure_is_from": "Alexandria"}, {"formula": "PuTe2", "space_group": "P4/nmm", "share_of_atoms": 0.273, "formation_energy_eV_per_atom": -1.239, "structure_is_from": "the Materials Project"}], "energy_above_that_mixture_meV_per_atom": 53}, "notes_on_the_results": {"notes": ["Through its 6 Te, Np shares edges with 3 Np and 3 Pu. Through its 6 Te, Pu shares edges with 6 Np. That count leaves out Rb.", "The magnetic order is undecided, since the states that were compared may fill their orbitals differently."]}, "run_times": {"relaxation_and_ground_state": ["The learned potential PET-OMat, first guess at the structure, which DFT may not use (11 atoms): 9 s on 4 vCPUs (AMD EPYC).", "r²SCAN+rVV10 single point (11 atoms, 3×3×3 k-mesh, spin-polarised): 5.8 min on 4 vCPUs (Intel Xeon).", "r²SCAN+rVV10 single point, 14 runs (spin-polarised, light settings): from 1.9 min (11 atoms, 96 k-points) to 30 min (22 atoms, 48 k-points) on 16 vCPUs, summing to 2.1 h.", "r²SCAN+rVV10 single point, 3 runs (22 atoms, 120 k-points, spin-polarised): 37 to 72 min each on 32 vCPUs (Intel Xeon), summing to 2.7 h.", "r²SCAN+rVV10 relaxation, 2 runs (11 atoms, spin-polarised): 5.4 min (245 k-points, 5 steps) and 15 min (100 k-points, 9 steps) on 16 vCPUs.", "r²SCAN+rVV10 relaxation, 3 runs (22 atoms, spin-polarised): from 78 min (60 k-points, 2 steps) to 4.5 h (120 k-points, 3 steps) on 32 vCPUs (Intel Xeon), summing to 8.6 h.", "r²SCAN+rVV10 relaxation, with its SCF unconverged, 3 runs (22 atoms, spin-polarised): from 5.8 min to 7.0 min (both of those: 60 k-points) on 16 vCPUs, summing to 19 min.", "r²SCAN+rVV10 relaxation, unfinished (22 atoms, 60 k-points, spin-polarised): 5.0 h on 32 vCPUs (Intel Xeon).", "r²SCAN+rVV10 single point, with its SCF unconverged (22 atoms, 120 k-points, spin-polarised): 15 min on 16 vCPUs (Intel Xeon).", "r²SCAN+rVV10 single point with band energies, 3 runs (11 atoms, 245 k-points, spin-polarised): from 16 min to 21 min (both of those: bands at 160 k-points) on 16 vCPUs (Intel Xeon), summing to 56 min.", "r²SCAN+rVV10 single point with density of states (11 atoms, 45 k-points, 360-point k-mesh for the density of states, spin-polarised): 7.7 min on 16 vCPUs (Intel Xeon).", "r²SCAN+rVV10+SOC single point with density of states (11 atoms, 45 k-points, 360-point k-mesh for the density of states): 26 min on 16 vCPUs (Intel Xeon).", "Together these used 592 vCPU-hours."]}}